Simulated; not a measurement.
{"formula": "Cu2ZnGeSe4", "space_group": "I-42m", "property": "core-level binding energy in X-ray photoemission", "of": {"line": "Cu 2p3/2"}, "method": {"name": "HSE06 without the valence electrons' spin–orbit coupling, with a core electron taken out of one atom in a supercell of 64 atoms, and the valence electrons relaxed (ΔSCF)", "program": "dft", "known_error": "In our tests without moments, this calculation in HSE06 put 15 measured lines of elements past Ti too low by 0.4 to 2.8 eV, so only differences between one element's crystals should be set against measurements."}, "notes": ["Counted from the valence band's top, an energy tells as much of that top as of the atom's charge, and a spectrum that is counted from the Fermi level would lie higher.", "The energies are the calculation's own, with no measured line to set their scale. In the supercell, the DFT code's search for a lower state of the electrons was off. Satellites, vibrations and surfaces are left out.", "The remaining notes are on the crystal's structure and ground state.", "Another structure of this formula, one from our own calculations in space group I-4, lies 5 meV per atom below the crystal.", "r²SCAN puts Cu's and Ag's filled d levels too high, so such a compound's gap is typically 0.6 to 1.1 eV too narrow, and can close."], "caution": "Some of these results are doubtful; see the notes after them.", "structure": {"cell": {"a": 5.58, "c": 11.187}, "sites": [["Cu", "4d", 0, 0.5, 0.25], ["Zn", "2a", 0, 0, 0], ["Ge", "2b", 0, 0, 0.5], ["Se", "8i", 0.2451, 0.2451, 0.3709]], "relaxed_in": "r²SCAN", "starting_structure": "a calculated one from the Materials Project"}, "values": {"binding_energy_from_the_valence_band_top_eV": null, "counted_from": "the valence band's top"}, "ground_state": {"method": "r²SCAN", "program": "dft", "energy_above_hull_meV_per_atom": 8, "magnetic_order": "none"}, "notes_on_the_results": {"notes": ["The hole leaves the supercell charged, and the permittivity with which that is corrected for couldn't be calculated. So the energies are too low, by up to about 1.5 eV in a supercell of the usual size, and aren't counted as this crystal's values. The range over the sites needs no such correction.", "These are the figures that aren't counted. Cu 929.61 eV. The same calculation in plain r²SCAN gives 935.47 eV. Part of that difference is the core's own, and alike in all of the element's crystals."]}, "run_times": {"this_property": ["HSE06 single point (8 atoms, 72 k-points): 28 s on 16 vCPUs (AMD EPYC).", "HSE06 ΔSCF core-level binding energy from a ground state and a spin-polarised core-hole run (64 atoms, 9 k-points): 94 min on 32 vCPUs (AMD EPYC).", "r²SCAN single point (8 atoms, 72 k-points): 10 s on 4 vCPUs (AMD EPYC).", "r²SCAN ΔSCF core-level binding energy from a ground state and a spin-polarised core-hole run (64 atoms, 9 k-points): 3.6 min on 16 vCPUs (AMD EPYC).", "Together these used 51 vCPU-hours."]}}